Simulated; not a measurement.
{"formula": "Na2PuSbTe4", "space_group": "P2/m", "property": "refractive index and optical absorption", "method": {"name": "r²SCAN+rVV10 by independent particles, moved to HSE06's gap, without excitons, local fields, phonons or spin–orbit coupling", "program": "dft", "known_error": "We have no test on magnets, and in our tests on 54 other crystals with direct gaps over 1.2 eV, it missed the refractive index measured below the gap by 3% on average."}, "notes": ["Spin–orbit coupling, which is left out, splits a partly filled f shell, and may change the gap and this spectrum markedly.", "The onsets share the error of HSE06's gap. We have no test on such magnets, and in our tests on four magnetic dioxides of actinides HSE06 missed the measured gap by 0.3 eV on average.", "The remaining notes are on the crystal's structure and ground state.", "A partly filled 5f shell has several states in r²SCAN, and a calculation can end in one that is up to 0.1 eV per atom above the lowest, with another gap and another ranking of the magnetic orders.", "With moments on an open 5f shell, the gap in r²SCAN+rVV10 was typically one to two thirds of HSE06's in our tests, both without spin–orbit coupling, which may narrow them.", "r²SCAN+rVV10 can choose the wrong magnetic order, or give one to a crystal that really has none."], "caution": "Some of these results are doubtful; see the notes after them.", "values": {"refractive_index_at_long_wavelengths": 3.07, "electronic_permittivity": 9.4, "refractive_index_at_589_nm": 3.74, "refractive_index_at_589_nm_by_polarisation": {"nearly perpendicular to the ab plane": 3.23, "at 3° from a": 3.77, "along b": 4.16}, "birefringence_at_long_wavelengths": 0.393, "birefringence_at_589_nm": 0.928, "abbe_number": null, "onset_of_direct_absorption_at_1_per_μm_eV": 1.93, "onset_above_band_gap_eV": 0.72, "onset_of_direct_absorption_at_10_per_μm_eV": 2.5, "direct_absorption_at_589_nm_per_μm": 5.5, "efficiency_of_an_ideal_solar_cell_0.5_μm_thick_by_direct_absorption_percent": 14.5}, "structure": {"cell": {"a": 7.734, "b": 4.472, "c": 7.815, "beta": 109.41}, "sites": [["Na", "1a", 0, 0, 0], ["Na", "1e", 0.5, 0.5, 0], ["Pu", "1f", 0, 0.5, 0.5], ["Sb", "1g", 0.5, 0, 0.5], ["Te", "2m", 0.2512, 0, 0.7379], ["Te", "2n", 0.2593, 0.5, 0.2649]], "relaxed_in": "r²SCAN+rVV10", "starting_structure": "a calculated one from the Alexandria database"}, "ground_state": {"method": "r²SCAN+rVV10", "program": "dft", "energy_above_hull_meV_per_atom": 8, "magnetic_order": "antiferromagnetic"}, "notes_on_the_results": {"notes": ["Every transition is moved up by 0.81 eV, which makes the least direct gap 1.38 eV, as in HSE06. The band gap in HSE06 is 1.21 eV, and without phonons nothing is absorbed between the two.", "The transition across r²SCAN+rVV10's least direct gap is forbidden or nearly so: its Kane energy 2|p|²/m is under 0.01 eV. The first transition at that point whose mean Kane energy is 1 eV or more lies 1.24 eV higher.", "Direct absorption that is under 1 per μm, but can still matter in a thick piece, begins at the least direct gap of 1.38 eV.", "Some polarisation reaches 1 per μm at 1.89 eV, and at 2.03 eV all of them do, a spread of 0.14 eV. The first polarisation lies along b and the last at 39° from a, 90° apart.", "Up to 8 eV, the mean ε₂, smoothed by 0.1 eV, has peaks of 18 at 3.7 eV and 6.6 at 7.1 eV.", "Light of 589 nm lies above the direct gap, so the index there is the real part of a complex one, which we haven't tested and which can change fast with the wavelength. The mean index rises by 0.8280 from 656 to 486 nm, for an Abbe number of 3.3, which doesn't count, since the crystal absorbs at or near those wavelengths.", "Sunlight (AM1.5G) offers 39.4 mA/cm² above the band gap of 1.21 eV, of which a film 500 nm thick on a mirror, with no reflection at its front, absorbs 17.6 by direct transitions. With only the radiative loss of a perfect absorber with that gap, a film's efficiency would be 14.5%. That is as uncertain as the absorption near the edge.", "The shift exceeds the gap that it corrects, so the strength of the absorption near the edge is uncertain. Where that absorption is strong, the index is uncertain too, even at long wavelengths. In a magnet one shift for all transitions is crude, and those within an ion's own shell, which colour many such crystals, are missing. With Pu, spin–orbit coupling could lower the edge by anything from almost nothing to about 1.2 eV, and no value from this spectrum is corrected for that. If p, d or f levels of Pu, Sb and Te form a band edge, spin–orbit coupling mixes them, which can brighten a weak or forbidden transition, though not one that parity forbids, and can shrink the spread between polarisations. r²SCAN+rVV10 misplaces the f levels of Pu, so the transitions from or to them are unreliable.", "The remaining notes are on the crystal's structure and ground state.", "The ground state's moments on plutonium are the spins alone, without the orbital moments that spin–orbit coupling brings. The real moments on plutonium, and their order, may be quite different, or they may vanish."]}, "run_times": {"this_property": ["HSE06 single point with band energies (16 atoms, 18 k-points, bands at 6 k-points, spin-polarised): 18 min on 16 vCPUs (Intel Xeon).", "HSE06 single point with band energies (16 atoms, 18 k-points, bands at 6 k-points, spin-polarised): 20 min on 32 vCPUs (AMD EPYC).", "PBEsol+U single point, 2 runs (16 atoms, 6 k-points, spin-polarised): 32 to 38 s each on 4 vCPUs (Intel Xeon).", "PBEsol+U search for the lowest filling of the orbitals (16 atoms, 6 k-points, spin-polarised, light settings): 5.0 min on 4 vCPUs (Intel Xeon).", "r²SCAN+rVV10 single point with independent-particle optics, 2 runs (16 atoms, 100 k-points, spin-polarised): 5.4 min (1 k-point for the optics, 50 empty bands) and 49 min (113 empty bands, k·p interpolation between the k-points) on 16 vCPUs (Intel Xeon).", "Together these used 31 vCPU-hours."]}}